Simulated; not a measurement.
{"series": "Ions by the loss of Cl from MCl3(thf), in the gas", "what_changes": "the central atom, M", "about": "These values are gathered from the members' own records, and the series may have further members that aren't given here. A pair of members is compared in the methods that have both. The methods disagree on it if two put it in opposite orders, each by more than any stated margin, and it's otherwise too close to tell if one is within that margin. Signs are counted likewise. A percentage is null where the mean size is within the margin. Agreement between methods doesn't show that they're right.", "quantities": [{"quantity": "the threshold at 0 K of dissociative attachment, with the electron on what is lost, in eV", "methods_and_checks": ["A threshold is the least energy that an electron has to bring for the parts at rest, with no barrier or resonance calculated, and a negative one means that the step gives out energy. Single points in PySCF, in a triple-zeta basis with diffuse functions (quadruple zeta for CCSD(T)), on ωB97X-D3(BJ) structures, with a shared spin–orbit shift and, unless the value is vertical, zero-point energy. A member may never have been made. Each ion has the lowest form that any start reached. Other isomers weren't searched for, and may lie lower. Thresholds of attachment aren't checked against measurements."], "members": [{"member": "e⁻ + ScCl3(thf) → ScCl2(thf) + Cl⁻", "ωB97M-V": 1.63, "PBE0-D3(BJ)": 1.68, "r²SCAN-D4": 1.76, "B2GP-PLYP-D3(BJ)": 1.86}, {"member": "e⁻ + YCl3(thf) → YCl2(thf) + Cl⁻", "ωB97M-V": 2.14, "PBE0-D3(BJ)": 2.08, "r²SCAN-D4": 2.06, "B2GP-PLYP-D3(BJ)": 2.2}, {"member": "e⁻ + LaCl3(thf) → LaCl2(thf) + Cl⁻", "ωB97M-V": 2.12, "PBE0-D3(BJ)": 2.01, "r²SCAN-D4": 1.97, "B2GP-PLYP-D3(BJ)": 2.14}, {"member": "e⁻ + BCl3(thf) → BCl2(thf) + Cl⁻", "ωB97M-V": 1.54, "PBE0-D3(BJ)": 1.37, "r²SCAN-D4": 1.24, "B2GP-PLYP-D3(BJ)": 1.44, "CCSD(T)": 1.48}, {"member": "e⁻ + AlCl3(thf) → AlCl2(thf) + Cl⁻", "ωB97M-V": 1.91, "PBE0-D3(BJ)": 1.72, "r²SCAN-D4": 1.71, "B2GP-PLYP-D3(BJ)": 1.85, "CCSD(T)": 1.87}, {"member": "e⁻ + GaCl3(thf) → GaCl2(thf) + Cl⁻", "ωB97M-V": 0.91, "PBE0-D3(BJ)": 0.89, "r²SCAN-D4": 0.87, "B2GP-PLYP-D3(BJ)": 1.0}, {"member": "e⁻ + InCl3(thf) → InCl2(thf) + Cl⁻", "ωB97M-V": 0.43, "PBE0-D3(BJ)": 0.39, "r²SCAN-D4": 0.36, "B2GP-PLYP-D3(BJ)": 0.45}, {"member": "e⁻ + SbCl3(thf) → SbCl2(thf) + Cl⁻", "ωB97M-V": -0.16, "PBE0-D3(BJ)": -0.1, "r²SCAN-D4": -0.12, "B2GP-PLYP-D3(BJ)": -0.1, "CCSD(T)": -0.08}], "agreement": {"margin": 0.05, "all methods": {"on_each_member's_sign": {"agree": 8, "disagree": 0}, "on_each_pair's_order": {"agree": 26, "disagree": 0, "too_close_to_tell": 2}}, "PBE0-D3(BJ) against ωB97M-V": {"on_each_member's_sign": {"agree": 8, "disagree": 0}, "on_each_pair's_order": {"agree": 26, "disagree": 0, "too_close_to_tell": 2}, "mean_difference": -0.06, "mean_absolute_difference_as_percent_of_the_mean_size": 6.5, "mean_absolute_difference_in_changes_between_members_as_percent_of_their_mean_size": 11.4}, "r²SCAN-D4 against ωB97M-V": {"on_each_member's_sign": {"agree": 8, "disagree": 0}, "on_each_pair's_order": {"agree": 26, "disagree": 0, "too_close_to_tell": 2}, "mean_difference": -0.0838, "mean_absolute_difference_as_percent_of_the_mean_size": 9.3, "mean_absolute_difference_in_changes_between_members_as_percent_of_their_mean_size": 16.5}, "B2GP-PLYP-D3(BJ) against ωB97M-V": {"on_each_member's_sign": {"agree": 8, "disagree": 0}, "on_each_pair's_order": {"agree": 26, "disagree": 0, "too_close_to_tell": 2}, "mean_difference": 0.04, "mean_absolute_difference_as_percent_of_the_mean_size": 5.9, "mean_absolute_difference_in_changes_between_members_as_percent_of_their_mean_size": 11.6}, "CCSD(T) against ωB97M-V": {"on_each_member's_sign": {"agree": 3, "disagree": 0}, "on_each_pair's_order": {"agree": 3, "disagree": 0}, "mean_difference": -0.00667, "mean_absolute_difference_as_percent_of_the_mean_size": 5.0, "mean_absolute_difference_in_changes_between_members_as_percent_of_their_mean_size": 6.8}}}, {"quantity": "the threshold at 0 K of dissociative ionisation, in eV", "methods_and_checks": ["A threshold is the least energy that an electron has to bring for the parts at rest, with no barrier or resonance calculated, and a negative one means that the step gives out energy. Single points in PySCF, in a triple-zeta basis with diffuse functions (quadruple zeta for CCSD(T)), on ωB97X-D3(BJ) structures, with a shared spin–orbit shift and, unless the value is vertical, zero-point energy. A member may never have been made. Each ion has the lowest form that any start reached. Other isomers weren't searched for, and may lie lower. The check that follows covers only the members that are marked as within it. On 16 measured thresholds of dissociative ionisation (of halomethanes, three hydrides and three carbonyls), ωB97M-V is off by a mean of 0.25 eV (2.1%), which passes the limit of 3% that was set beforehand, as do its trends."], "members": [{"member": "e⁻ + ScCl3(thf) → ScCl2(thf)⁺ + Cl + 2 e⁻", "ωB97M-V": 11.08, "PBE0-D3(BJ)": 11.01, "r²SCAN-D4": 11.06, "B2GP-PLYP-D3(BJ)": 11.09}, {"member": "e⁻ + YCl3(thf) → YCl2(thf)⁺ + Cl + 2 e⁻", "ωB97M-V": 10.93, "PBE0-D3(BJ)": 10.85, "r²SCAN-D4": 10.88, "B2GP-PLYP-D3(BJ)": 10.93}, {"member": "e⁻ + LaCl3(thf) → LaCl2(thf)⁺ + Cl + 2 e⁻", "ωB97M-V": 10.51, "PBE0-D3(BJ)": 10.42, "r²SCAN-D4": 10.45, "B2GP-PLYP-D3(BJ)": 10.52}, {"member": "e⁻ + BCl3(thf) → BCl2(thf)⁺ + Cl + 2 e⁻", "ωB97M-V": 9.84, "PBE0-D3(BJ)": 9.82, "r²SCAN-D4": 9.8, "B2GP-PLYP-D3(BJ)": 9.73, "CCSD(T)": 9.84}, {"member": "e⁻ + AlCl3(thf) → AlCl2(thf)⁺ + Cl + 2 e⁻", "ωB97M-V": 10.99, "PBE0-D3(BJ)": 10.96, "r²SCAN-D4": 11.01, "B2GP-PLYP-D3(BJ)": 10.92, "CCSD(T)": 11.0}, {"member": "e⁻ + GaCl3(thf) → GaCl2(thf)⁺ + Cl + 2 e⁻", "ωB97M-V": 10.8, "PBE0-D3(BJ)": 10.75, "r²SCAN-D4": 10.83, "B2GP-PLYP-D3(BJ)": 10.74}, {"member": "e⁻ + InCl3(thf) → InCl2(thf)⁺ + Cl + 2 e⁻", "ωB97M-V": 10.73, "PBE0-D3(BJ)": 10.66, "r²SCAN-D4": 10.75, "B2GP-PLYP-D3(BJ)": 10.66}, {"member": "e⁻ + SbCl3(thf) → SbCl2(thf)⁺ + Cl + 2 e⁻", "ωB97M-V": 9.82, "PBE0-D3(BJ)": 9.84, "r²SCAN-D4": 9.85, "B2GP-PLYP-D3(BJ)": 9.73, "CCSD(T)": 9.78}], "agreement": {"margin": 0.05, "all methods": {"on_each_member's_sign": {"agree": 8, "disagree": 0}, "on_each_pair's_order": {"agree": 24, "disagree": 0, "too_close_to_tell": 4}}, "PBE0-D3(BJ) against ωB97M-V": {"on_each_member's_sign": {"agree": 8, "disagree": 0}, "on_each_pair's_order": {"agree": 26, "disagree": 0, "too_close_to_tell": 2}, "mean_difference": -0.0488, "mean_absolute_difference_as_percent_of_the_mean_size": 0.5, "mean_absolute_difference_in_changes_between_members_as_percent_of_their_mean_size": 7.6}, "r²SCAN-D4 against ωB97M-V": {"on_each_member's_sign": {"agree": 8, "disagree": 0}, "on_each_pair's_order": {"agree": 25, "disagree": 0, "too_close_to_tell": 3}, "mean_difference": -0.00875, "mean_absolute_difference_as_percent_of_the_mean_size": 0.3, "mean_absolute_difference_in_changes_between_members_as_percent_of_their_mean_size": 7.9}, "B2GP-PLYP-D3(BJ) against ωB97M-V": {"on_each_member's_sign": {"agree": 8, "disagree": 0}, "on_each_pair's_order": {"agree": 26, "disagree": 0, "too_close_to_tell": 2}, "mean_difference": -0.0475, "mean_absolute_difference_as_percent_of_the_mean_size": 0.5, "mean_absolute_difference_in_changes_between_members_as_percent_of_their_mean_size": 9.8}, "CCSD(T) against ωB97M-V": {"on_each_member's_sign": {"agree": 3, "disagree": 0}, "on_each_pair's_order": {"agree": 2, "disagree": 0, "too_close_to_tell": 1}, "mean_difference": -0.01, "mean_absolute_difference_as_percent_of_the_mean_size": 0.2, "mean_absolute_difference_in_changes_between_members_as_percent_of_their_mean_size": 4.3}}}, {"quantity": "the threshold at 0 K of dissociative attachment, with the electron on what remains, in eV", "methods_and_checks": ["A threshold is the least energy that an electron has to bring for the parts at rest, with no barrier or resonance calculated, and a negative one means that the step gives out energy. Single points in PySCF, in a triple-zeta basis with diffuse functions (quadruple zeta for CCSD(T)), on ωB97X-D3(BJ) structures, with a shared spin–orbit shift and, unless the value is vertical, zero-point energy. A member may never have been made. Each ion has the lowest form that any start reached. Other isomers weren't searched for, and may lie lower. Thresholds of attachment aren't checked against measurements."], "members": [{"member": "e⁻ + ScCl3(thf) → ScCl2(thf)⁻ (as loosely held pieces) + Cl", "note": "ScCl2(thf)⁻ has 1 stretched or broken Sc–O bond (5.26 Å). Without the long bond, its pieces are ScCl2 (Hirshfeld charge -0.90) and C4H8O (Hirshfeld charge -0.10). So this value isn't comparable with an intact ion's. In B2GP-PLYP-D3(BJ) the first search's form of ScCl2(thf)⁻ is lower than the one given, by up to 0.05 eV. In ωB97M-V, ScCl2(thf)⁻ is a mixture of spins (⟨S²⟩ is 0.16, against 0.00 for a pure singlet), and no energy is corrected for that.", "ωB97M-V": 5.03, "PBE0-D3(BJ)": 5.08, "r²SCAN-D4": 5.22, "B2GP-PLYP-D3(BJ)": 5.45}, {"member": "e⁻ + YCl3(thf) → YCl2(thf)⁻ (as loosely held pieces) + Cl", "note": "YCl2(thf)⁻ has 1 stretched or broken Y–O bond (5.25 Å). Without the long bond, its pieces are YCl2 (Hirshfeld charge -0.89) and C4H8O (Hirshfeld charge -0.11). So this value isn't comparable with an intact ion's. The methods disagree on the form of YCl2(thf)⁻: another is lower in r²SCAN-D4, by up to 0.14 eV.", "ωB97M-V": 5.15, "PBE0-D3(BJ)": 5.16, "r²SCAN-D4": 5.42, "B2GP-PLYP-D3(BJ)": 5.2}, {"member": "e⁻ + LaCl3(thf) → LaCl2(thf)⁻ + Cl", "ωB97M-V": 5.09, "PBE0-D3(BJ)": 5.0, "r²SCAN-D4": 4.95, "B2GP-PLYP-D3(BJ)": 5.03}, {"member": "e⁻ + BCl3(thf) → BCl2(thf)⁻ (rearranged) + Cl", "note": "BCl2(thf)⁻ has 1 stretched or broken O–C bond (2.95 Å). So this value isn't comparable with an intact ion's.", "ωB97M-V": 3.78, "PBE0-D3(BJ)": 3.5, "r²SCAN-D4": 3.22, "B2GP-PLYP-D3(BJ)": 3.57, "CCSD(T)": 3.63}, {"member": "e⁻ + AlCl3(thf) → AlCl2(thf)⁻ (as loosely held pieces) + Cl", "note": "AlCl2(thf)⁻ has 1 stretched or broken Al–O bond (6.26 Å). Without the long bond, its pieces are AlCl2 (Hirshfeld charge -0.86) and C4H8O (Hirshfeld charge -0.13). So this value isn't comparable with an intact ion's.", "ωB97M-V": 3.86, "PBE0-D3(BJ)": 3.83, "r²SCAN-D4": 4.05, "B2GP-PLYP-D3(BJ)": 3.97, "CCSD(T)": 3.91}, {"member": "e⁻ + GaCl3(thf) → GaCl2(thf)⁻ (as loosely held pieces) + Cl", "note": "GaCl2(thf)⁻ has 1 stretched or broken Ga–O bond (5.85 Å). Without the long bond, its pieces are GaCl2 (Hirshfeld charge -0.85) and C4H8O (Hirshfeld charge -0.15). So this value isn't comparable with an intact ion's.", "ωB97M-V": 1.86, "PBE0-D3(BJ)": 1.9, "r²SCAN-D4": 2.01, "B2GP-PLYP-D3(BJ)": 2.02}, {"member": "e⁻ + InCl3(thf) → InCl2(thf)⁻ + Cl", "ωB97M-V": 1.19, "PBE0-D3(BJ)": 1.14, "r²SCAN-D4": 1.21, "B2GP-PLYP-D3(BJ)": 1.1}, {"member": "e⁻ + SbCl3(thf) → SbCl2(thf)⁻ (as loosely held pieces) + Cl", "note": "SbCl2(thf)⁻ has 1 stretched or broken Sb–O bond (5.00 Å). Without the long bond, its pieces are SbCl2 (Hirshfeld charge -0.81) and C4H8O (Hirshfeld charge -0.19). So this value isn't comparable with an intact ion's.", "ωB97M-V": 1.54, "PBE0-D3(BJ)": 1.63, "r²SCAN-D4": 1.72, "B2GP-PLYP-D3(BJ)": 1.62, "CCSD(T)": 1.54}], "agreement": {"margin": 0.05, "all methods": {"on_each_member's_sign": {"agree": 8, "disagree": 0}, "on_each_pair's_order": {"agree": 26, "disagree": 2}}, "PBE0-D3(BJ) against ωB97M-V": {"on_each_member's_sign": {"agree": 8, "disagree": 0}, "on_each_pair's_order": {"agree": 27, "disagree": 1}, "mean_difference": -0.0325, "mean_absolute_difference_as_percent_of_the_mean_size": 2.3, "mean_absolute_difference_in_changes_between_members_as_percent_of_their_mean_size": 6.5}, "r²SCAN-D4 against ωB97M-V": {"on_each_member's_sign": {"agree": 8, "disagree": 0}, "on_each_pair's_order": {"agree": 27, "disagree": 1}, "mean_difference": 0.0375, "mean_absolute_difference_as_percent_of_the_mean_size": 6.2, "mean_absolute_difference_in_changes_between_members_as_percent_of_their_mean_size": 14.5}, "B2GP-PLYP-D3(BJ) against ωB97M-V": {"on_each_member's_sign": {"agree": 8, "disagree": 0}, "on_each_pair's_order": {"agree": 26, "disagree": 2}, "mean_difference": 0.0575, "mean_absolute_difference_as_percent_of_the_mean_size": 4.3, "mean_absolute_difference_in_changes_between_members_as_percent_of_their_mean_size": 11.3}, "CCSD(T) against ωB97M-V": {"on_each_member's_sign": {"agree": 3, "disagree": 0}, "on_each_pair's_order": {"agree": 3, "disagree": 0}, "mean_difference": -0.0333, "mean_absolute_difference_as_percent_of_the_mean_size": 2.2, "mean_absolute_difference_in_changes_between_members_as_percent_of_their_mean_size": 8.6}}}]}